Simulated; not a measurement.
{"formula": "CdF2", "space_group": "Fm-3m", "property": "sound speeds, the Debye temperature, and rough estimates of the thermal conductivity", "method": {"name": "Christoffel's equation for sound, starting from the crystal as relaxed in BEEF-vdW", "program": "VASP 6.6.1", "run_in": "BEEF-vdW", "by_quantity": ["Debye temperature, longitudinal speed of sound, transverse speed of sound: BEEF-vdW, from the elastic constants"], "in_general": "The elastic constants, from strained cells in the ground state's own method, give the speeds and the Debye temperature. Cahill's model gives the conductivity of a glass, and Slack's formula a rough one for the crystal, with no scattering calculated and the anharmonicity guessed from Poisson's ratio. In our test on 51 measured crystals, with r²SCAN's elastic constants, Slack's was typically off by a factor of 2.6, either way. The ground state's own program gives the stresses. Our own scripts fit the elastic constants to them, and apply the published formulas."}, "structure": {"cell": {"a": 5.518}, "sites": [["Cd", "4a", 0, 0, 0], ["F", "8c", 0.25, 0.25, 0.25]], "relaxed_in": "BEEF-vdW", "starting_structure": "a measured one from the Crystallography Open Database"}, "values": {"longitudinal_sound_speed_of_a_polycrystal_in_km/s": 4.48, "shear_sound_speed_of_a_polycrystal_in_km/s": 2.08, "Debye_mean_of_the_sound_speeds_in_km/s": 2.26, "highest_sound_speed_in_any_direction_in_km/s": 5.1, "lowest_sound_speed_in_any_direction_in_km/s": 1.6, "acoustic_impedance_of_a_polycrystal_in_MRayl": 26.7, "Debye_temperature_from_the_elastic_constants_in_K": 279, "least_lattice_thermal_conductivity_at_300_K_by_Cahill's_model_in_W/(m_K)": 0.76, "lattice_thermal_conductivity_at_300_K_by_Slack's_formula_in_W/(m_K)": 2.5}, "notes_on_the_results": {"notes": ["Sound, from the elastic constants by VASP's BEEF-vdW: in a polycrystal 4.48 km/s lengthwise and 2.08 in shear, from a bulk modulus of 85.3 GPa, a shear modulus of 25.6 GPa and a density of 5.95 g/cm³. Its acoustic impedance is 26.7 MRayl.", "The three waves' speeds in km/s are 5.10, 1.60 and 1.60 along a. Over all directions they range from 1.60 to 5.10.", "Debye temperature: 279 K, from a mean speed of 2.26 km/s, which is over the single crystal's directions and weights the slowest waves most.", "Cahill's model gives 0.76 W/(m K) at 300 K for the conductivity that its lattice would have as a glass, which is roughly the least that it could have.", "Slack's formula gives 2.5 W/(m K) at 300 K, for 3 atoms in the primitive cell and a Grüneisen parameter of 2.25, which is only guessed from Poisson's ratio, 0.36. No scattering of phonons was calculated."]}, "run_times": {"this_calculation": ["The learned potential PET-OMat, finite-difference Hessian to precondition DFT's relaxation, 2 runs (3 atoms): 9 to 10 s each on 4 vCPUs (AMD EPYC).", "VASP, BEEF-vdW relaxation in a fixed cell for the elastic constants, 2 runs (3 atoms, 432 k-points, 2 steps): 25 to 39 s each on 16 vCPUs (AMD EPYC).", "Together these used 18 vCPU-minutes."]}}